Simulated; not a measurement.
{"formula": "VCo5Pt6", "space_group": "Immm", "property": "magnetic ground state among collinear orders", "method": {"name": "r²SCAN", "program": "dft", "known_error": "On metals of V to Ni other than oxides and halides in our tests, it told rightly whether a magnet has a net moment or is an antiferromagnet in 82 of 96, made strong magnets' net moments 14% too large on average, and gave moments to 13 of 22 that have no magnetic order. Its competing phases and elements may have used any of our builds. Put on one zero, their energies agreed within 0.13 meV per atom in nine of ten, but about one magnetic run in fifty ended in another state."}, "notes": ["The moments are spins alone, and a site's is that within a sphere whose radius is about 0.4 of its atom's shortest bond.", "A label such as Co1 counts that element's sites, in the structure's order.", "The values with spin–orbit coupling rest on a further run, with no atom moved and the spins started along c. All the others leave it out.", "Moments that are too large can reverse the polarisation's sign, as they do in iron.", "r²SCAN puts the magnetic metals Cr, Fe and Co too low in energy beside many of their compounds, so one that has been made can seem unstable, most of all where that element is among its competing phases.", "In our tests r²SCAN made most magnetic metals' net moments too large, a few by over half. A weak moment can be several times too large, and even a large one may not be real."], "caution": "Some of these results are doubtful; see the notes after them.", "structure": {"cell": {"a": 3.793, "b": 7.49, "c": 11.426}, "sites": [["V", "2a", 0, 0, 0], ["Co", "2d", 0.5, 0, 0.5], ["Co", "4i", 0, 0, 0.3364], ["Co", "4j", 0.5, 0, 0.1666], ["Pt", "4h", 0, 0.2529, 0.5], ["Pt", "8l", 0, 0.2486, 0.1673]], "relaxed_in": "r²SCAN", "starting_structure": "a calculated one from the Alexandria database"}, "values": {"magnetic_order": "ferrimagnetic", "kind_of_order_is_decided_in_this_method": true, "net_moment_μB_per_formula_unit": 10.09, "magnetisation_T": 0.72, "site_moments_μB": {"V": -1.4, "Co1": 2.18, "Co2": 2.16, "Co3": 2.09, "Pt1": 0.26, "Pt2": 0.28}, "spin_polarisation_at_fermi_level_percent": -39, "with_spin_orbit": {"sizes_of_spin_moments_μB": {"V": 1.38, "Co": 2.13, "Pt": 0.27}, "net_spin_moment_μB_per_formula_unit": 10.06}, "without_it_on_the_same_k_points": {"sizes_of_spin_moments_μB": {"V": 1.41, "Co": 2.13, "Pt": 0.27}, "net_spin_moment_μB_per_formula_unit": 10.05}, "list_of_orders": [{"order": "the ground state's order (spins opposed in none of the Co1–Co2 pairs at 2.66 Å, all of the Co3–V pairs at 2.69 Å, none of the Co2–Co3 pairs at 2.71 Å, none at 3.74 Å and none of the Co1–Co3 pairs at 3.82 Å)", "energy_meV_per_magnetic_atom": 0}, {"order": "spins opposed in none of the Co1–Co2 pairs at 2.66 Å, none of the Co2–Co3 pairs at 2.71 Å, all at 3.74 Å and none of the Co1–Co3 pairs at 3.82 Å (0.1 μB on V)", "energy_meV_per_magnetic_atom": 40}, {"order": "spins opposed in half of the Co1–Co2 pairs at 2.66 Å, half of the Co3–V pairs at 2.69 Å, half of the Co2–Co3 pairs at 2.71 Å, none at 3.74 Å and all of the Co1–Co3 pairs at 3.82 Å (1.1 μB on V)", "energy_meV_per_magnetic_atom": 52}, {"order": "spins opposed in all of the Co1–Co2 pairs at 2.66 Å, none of the Co2–Co3 pairs at 2.71 Å, all at 3.74 Å and all of the Co1–Co3 pairs at 3.82 Å (0.1 μB on V)", "energy_meV_per_magnetic_atom": 94}]}, "ground_state": {"method": "r²SCAN", "program": "dft", "energy_above_hull_meV_per_atom": 16}, "notes_on_the_results": {"notes": ["By their coarse meshes of k-points, the list's energies can be several meV off.", "The polarisation is averaged over about 0.1 eV, and is negative since it favours the minority spin.", "Spins are parallel out to 2.66 Å, and opposed in all of the Co3–V pairs at 2.69 Å and in none of the Co2–Co3 pairs at 2.71 Å.", "This is the lowest state found from 41 collinear starts. The list's distances and energies, per V or Co atom, are from rougher runs with fewer k-points, on the structure relaxed from parallel spins. Some spins of a parallel start turned over by themselves, so there is no relaxed parallel state to compare with. The list leaves out further states, from +75 up."]}}